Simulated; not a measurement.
{"material": "amorphous Al₆₀La₄₀ oxide", "nominal_atomic_percent": {"Al": 24.0, "La": 16.0, "O": 60.0}, "how_its_cells_were_made": "The learned potential PET-MAD-S 1.6 cooled 6 melts of about 100 atoms (starting temperature 3500 to 3800 K) at 76 to 83 K/ps, with its pressure corrected to DFT's, to 45% of their starting temperature, and then to 300 K in a few ps. VASP, in r²SCAN+rVV10 without spin, then relaxed each glass's atoms and volume at 0 K. Springs kept the hot anions from pairing. So fast a quench leaves more disorder than a real glass has, and the composition may really crystallise or unmix.", "cell": "Number 2 of 6. One cell's values scatter about the glass's.", "atoms_in_the_cell": {"Al": 24, "La": 16, "O": 60}, "structure": {"method": "A learned potential's quench, last relaxed in r²SCAN+rVV10 by our DFT code.", "cubic_cell_side_angstrom": 10.952, "positions_angstrom": {"Al": [[8.72, 10.56, 0.78], [0.78, 1.23, 6.39], [7.74, 9.67, 4.66], [0.51, 4.07, 9.43], [9.27, 8.13, 7.09], [3.34, 5.08, 7.96], [9.16, 5.46, 1.64], [2.83, 7.94, 4.06], [10.35, 8.14, 1.57], [1.82, 1.11, 2.2], [7.2, 9.33, 9.53], [9.53, 10.79, 8.43], [5.41, 9.55, 7.11], [6.52, 3.42, 4.63], [1.19, 6.78, 6.62], [2.94, 2.46, 8.06], [0.47, 5.87, 3.72], [5.8, 3.9, 9.07], [8.84, 1.33, 5.86], [3.25, 6.17, 1.82], [1.55, 4.0, 1.3], [8.03, 6.24, 3.81], [2.48, 9.13, 1.12], [6.94, 1.17, 2.52]], "La": [[8.08, 6.03, 9.52], [8.43, 2.51, 10.22], [6.31, 8.31, 1.88], [5.46, 6.57, 5.66], [0.76, 7.2, 9.92], [2.29, 9.59, 7.37], [5.7, 4.19, 1.66], [0.02, 9.73, 4.11], [3.1, 3.68, 4.57], [4.31, 7.57, 9.87], [4.31, 0.0, 4.23], [9.18, 4.53, 6.59], [9.87, 2.53, 2.95], [4.75, 0.43, 10.74], [6.05, 1.49, 7.2], [0.99, 0.57, 10.27]], "O": [[1.41, 10.82, 5.51], [9.52, 0.09, 10.2], [8.78, 0.28, 4.48], [2.87, 1.63, 3.44], [9.22, 9.03, 5.62], [6.59, 10.51, 3.25], [2.16, 2.27, 6.52], [8.71, 9.18, 8.52], [0.84, 4.27, 2.92], [2.22, 6.53, 8.1], [7.14, 10.17, 0.12], [8.42, 1.16, 1.49], [0.43, 5.64, 5.52], [7.53, 6.0, 2.11], [4.69, 8.03, 7.42], [3.59, 5.3, 6.23], [6.6, 9.98, 5.95], [8.27, 6.71, 7.24], [9.07, 9.27, 1.89], [6.09, 2.12, 9.55], [2.97, 1.09, 9.11], [0.02, 7.84, 7.52], [0.59, 9.06, 0.66], [4.37, 9.19, 0.77], [2.11, 3.92, 8.64], [0.97, 4.93, 10.9], [4.72, 5.39, 9.06], [10.67, 2.52, 9.46], [0.21, 0.16, 7.83], [0.04, 7.5, 3.06], [7.43, 7.88, 4.08], [2.47, 7.28, 0.7], [9.27, 3.87, 0.99], [7.71, 2.67, 5.78], [8.48, 0.9, 7.55], [9.59, 5.43, 3.41], [2.55, 0.03, 1.01], [7.42, 5.12, 5.02], [6.75, 4.43, 10.57], [5.2, 4.56, 4.0], [0.22, 0.65, 2.73], [10.39, 2.17, 5.73], [1.91, 8.02, 5.55], [4.5, 3.25, 7.84], [5.91, 10.16, 8.69], [2.37, 9.13, 9.62], [5.5, 1.6, 1.61], [2.38, 9.24, 2.97], [7.37, 4.11, 8.14], [2.45, 6.32, 3.42], [4.91, 6.49, 1.45], [4.2, 10.73, 6.61], [6.7, 7.77, 10.11], [5.23, 2.15, 5.06], [9.74, 6.78, 0.59], [3.23, 4.42, 1.6], [4.54, 8.21, 4.27], [7.32, 2.8, 3.17], [10.28, 5.18, 8.72], [1.28, 2.32, 1.02]]}}, "density": {"method": "The volume that VASP's r²SCAN+rVV10 gave after the learned potential's quench.", "known_error": "It was 4% from the measured density (root mean square) in 45 oxide glasses and dense films.", "g_per_cm3": 4.84}, "thermal_conductivity": {"method": "Calculated by the harmonic theory of Allen and Feldman, in r²SCAN+rVV10 without spin, by our plane-wave PAW DFT code. That relaxed the cell's atoms again at its volume, to 0.003 eV/Å, and found its force constants by perturbation theory, at 500 eV and Γ. They were interpolated to 4×4×4 wavevectors, with the long-ranged forces of the Born charges. A mode's diffusivity sums its couplings to the others by the heat flux, and we gave that sum's delta function a Gaussian's standard deviation of 1.2 meV, which is four spacings of the lower half of the modes. The modes have Bose–Einstein statistics, and the structure is frozen at every temperature. Anharmonicity, the long free paths of sound waves, any electrons' heat and a film's interfaces are left out.", "known_error": "It usually reads low, and it failed its check on films. For about 55 bulk oxide glasses at room temperature, it gave a median 0.8 of the measured value, and 0.65 to 1.1 for eight in ten. About a quarter of those were measured as diffusivities, which we multiplied by our own heat capacities. For 19 oxide and nitride films the median was 0.8 too, but that range was 0.5 to 1.6, and it predicted the changes between one laboratory's films no better than assuming none. In–Zn and In–Ga–Zn oxides read 0.45 to 0.75, and no oxide of Hf or Zr could be checked. Other temperatures are nearly unchecked, and the cold values can be much lower still, as Si₃N₄'s was at 100 K.", "at_300_k_w_per_m_k": 0.834, "along_x_y_and_z_at_300_k_w_per_m_k": [0.821, 0.846, 0.834], "by_temperature_w_per_m_k": {"100 K": 0.383, "150 K": 0.553, "200 K": 0.679, "250 K": 0.769, "300 K": 0.834, "400 K": 0.916, "500 K": 0.962, "600 K": 0.99}}, "dielectric_response": {"method": "Perturbation theory in r²SCAN+rVV10 by our DFT code, on a shifted 2×2×2 mesh, with the ions' part from the harmonic modes at Γ. One soft mode can dominate that part in a cell.", "known_error": "These weren't themselves checked against measurements. In 356 oxide cells both constants were a median 2% above those of a method in VASP, whose static constant erred by about 25% against measured oxides. That one was 1.6 to 1.8 times too high for five of nine films with much La or Zr, and only 0.4 to 0.6 of the four highest measured constants, those of Nb₂O₅, SrTa₂O₆, LaLuO₃ and a bismuth borate.", "electronic_dielectric_constant": 3.51, "static_dielectric_constant": 15.0, "mean_born_charges_e": {"Al": 2.7, "La": 4.01, "O": -2.15}}, "run_times": ["r²SCAN+rVV10 relaxation, perturbation theory with a field and Allen–Feldman sums in our DFT code (100 atoms): 475 s on 16 vCPUs (AMD EPYC)."]}